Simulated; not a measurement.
{"formula": "Ag3Sc3TiSe8", "space_group": "R-3m", "property": "effective masses", "method": {"name": "r²SCAN without spin–orbit coupling or phonons, as the bare bands' conductivity masses, averaged over each edge's carriers at 300 K", "program": "The DFT code and BoltzTraP2 26.3.1"}, "notes": ["A carrier's mass is the harmonic mean over directions.", "The distance to the next band is the least at one k-point, among the states within 0.1 eV of the edge.", "Spin–orbit coupling splits a degenerate valence top, and can make the holes' density-of-states mass lighter.", "Coordinates of k are in the reciprocal axes of the conventional cell.", "The remaining notes are on the crystal's structure and ground state.", "r²SCAN puts Cu's and Ag's filled d levels too high, so such a compound's gap is typically 0.6 to 1.1 eV too narrow, and can close."], "caution": "Some of these results are doubtful; see the notes after them.", "structure": {"cell": {"a": 7.702, "c": 20.103}, "sites": [["Ag", "9d", 0.5, 0, 0.5], ["Sc", "9e", 0.5, 0, 0], ["Ti", "3a", 0, 0, 0], ["Se", "6c", 0, 0, 0.2562], ["Se", "18h", 0.1603, 0.8397, 0.074]], "relaxed_in": "r²SCAN", "starting_structure": "a calculated one from the Alexandria database"}, "values": {"electron_mass_mₑ": 1.6, "electron_masses_by_direction_mₑ": {"in the ab plane": 1.3, "along c": 2.9}, "electron_density_of_states_mass_mₑ": 3.9, "effective_density_of_conduction_states_at_300_K_per_cm3": 2e+20, "conduction_bottom_at": "Γ", "distance_to_the_next_conduction_band_eV": 0.0, "hole_mass_mₑ": 0.36, "hole_masses_by_direction_mₑ": {"in the ab plane": 0.27, "along c": 0.89}, "hole_density_of_states_mass_mₑ": 0.68, "effective_density_of_valence_states_at_300_K_per_cm3": 1.4e+19, "valence_top_at": "zone-boundary point k = (0, 0, 1.5)", "distance_to_the_next_valence_band_eV": 0.0}, "ground_state": {"method": "r²SCAN", "program": "dft", "energy_above_hull_meV_per_atom": 48, "magnetic_order": "none"}, "notes_on_the_results": {"notes": ["Two bands meet at the conduction bottom, to within 5 meV.", "Two bands meet at the valence top, to within 5 meV.", "The gap of these bands, 0.55 eV, is well under HSE06's with spin–orbit coupling, 1.01, so a light band's mass is probably too light."], "on_the_method": {"known_error": "These bands' gap is far from HSE06's, which our tests don't cover, and a light band's mass can then be off by a factor of two or more."}}, "run_times": {"this_property": ["r²SCAN single point with band energies (15 atoms, 4×4×4 k-mesh, bands at 24 k-points): 21 s on 4 vCPUs (AMD EPYC).", "r²SCAN single point with band energies, 5 runs (15 atoms, 4×4×4 k-mesh): from 19 s to 30 s (both of those: bands at 320 k-points) on 16 vCPUs (AMD EPYC), summing to 2.0 min.", "BoltzTraP2, band interpolation and Boltzmann transport (15 atoms, 5 bands, 522 irreducible k-points): 17 s on 4 vCPUs (Intel Xeon).", "Together these used 35 vCPU-minutes."]}}